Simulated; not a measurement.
{"series": "Competing phases: rutile TiO₂ with 1 N for O in 16 formula units, made neutral, in the lowest arrangement found, stress-free", "what_changes": "what makes it neutral", "about": "These values are gathered from the members' own records, and the series may have further members that aren't given here. A pair of members is compared in the methods that have both. The methods disagree on it if two put it in opposite orders, each by more than any stated margin, and it's otherwise too close to tell if one is within that margin. Signs are counted likewise. A percentage is null where the mean size is within the margin. Agreement between methods doesn't show that they're right.", "quantities": [{"quantity": "the anatase phase's energy over the rutile one's, in meV per formula unit", "methods_and_checks": ["DFT in VASP at 0 K, in small ordered cells, from structures that the learned potential PET-MAD proposed. Each functional has its own relaxations, but for HSE06, which is on the r²SCAN+rVV10 structures. Of the checks against measurements that bear on such cells, r²SCAN+rVV10 passed none and missed 1, as the members' records say. A doped cell is one arrangement in one shape of cell, either of which can decide the sign of a change. Every method here puts undoped anatase, brookite and α-PbO₂-type TiO₂ below rutile, though all three are measured to lie above it."], "members": [{"member": "1 F for O", "r²SCAN+rVV10": -0.1, "PBEsol": -57.5, "LDA": -31.1, "HSE06": -87.3}, {"member": "1 interstitial H", "r²SCAN+rVV10": -7.2, "PBEsol": -63.1, "LDA": -37.2, "HSE06": -93.9}], "agreement": {"margin": 1.5, "all methods": {"on_each_member's_sign": {"agree": 1, "disagree": 0, "too_close_to_tell": 1}, "on_each_pair's_order": {"agree": 1, "disagree": 0}}, "PBEsol against r²SCAN+rVV10": {"on_each_member's_sign": {"agree": 1, "disagree": 0, "too_close_to_tell": 1}, "on_each_pair's_order": {"agree": 1, "disagree": 0}, "mean_difference": -56.6, "mean_absolute_difference_as_percent_of_the_mean_size": 1552.1, "mean_absolute_difference_in_changes_between_members_as_percent_of_their_mean_size": 21.1}, "LDA against r²SCAN+rVV10": {"on_each_member's_sign": {"agree": 1, "disagree": 0, "too_close_to_tell": 1}, "on_each_pair's_order": {"agree": 1, "disagree": 0}, "mean_difference": -30.5, "mean_absolute_difference_as_percent_of_the_mean_size": 835.6, "mean_absolute_difference_in_changes_between_members_as_percent_of_their_mean_size": 14.1}, "HSE06 against r²SCAN+rVV10": {"on_each_member's_sign": {"agree": 1, "disagree": 0, "too_close_to_tell": 1}, "on_each_pair's_order": {"agree": 1, "disagree": 0}, "mean_difference": -87.0, "mean_absolute_difference_as_percent_of_the_mean_size": 2382.2, "mean_absolute_difference_in_changes_between_members_as_percent_of_their_mean_size": 7.0}}}]}